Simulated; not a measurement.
{"formula": "CdSc2S4", "space_group": "Fd-3m", "property": "relaxed structure and ground state", "method": {"name": "rev-vdW-DF2", "program": "VASP 6.6.1", "in_general": "The crystal is relaxed with density functional theory in VASP, a plane-wave PAW code, using rev-vdW-DF2, a nonlocal van der Waals functional, with spin. DFT starts from a learned potential's guess (PET-MAD or PET-OMat) where that lies near the starting structure, and from the starting structure too where the guess goes far. A few collinear magnetic orders are tried wherever a moment survives, and the relaxation keeps the starting symmetry unless such an order lowers it. All this is at 0 K, for perfectly ordered crystals, without zero-point energy, spin–orbit coupling or a Hubbard U. VASP gives the energies, forces and stresses, and our own optimiser moves the atoms and the cell, with the stress corrected for the finite cutoff."}, "values": {"volume_Å3_per_atom": 22.15, "density_g_per_cm3": 3.54, "formation_energy_eV_per_atom": -1.657, "band_gap_eV": 0.88, "least_direct_gap_eV": 0.88, "magnetic_order": "none"}, "structure": {"origin_choice": 2, "cell": {"a": 10.745}, "sites": [["Cd", "8a", 0.125, 0.125, 0.125], ["Sc", "16d", 0.5, 0.5, 0.5], ["S", "32e", 0.2604, 0.2604, 0.2604]], "relaxed_in": "rev-vdW-DF2", "starting_structure": "a calculated one from the Materials Project", "before_relaxation": {"space_group": "Fd-3m", "origin_choice": 2, "cell": {"a": 10.79}, "sites": [["Cd", "8a", 0.125, 0.125, 0.125], ["Sc", "16d", 0.5, 0.5, 0.5], ["S", "32e", 0.2603, 0.2603, 0.2603]]}}, "notes_on_the_results": {"notes": ["Relaxed CdSc₂S₄: space group Fd-3m, 14 atoms in the primitive cell, 22.15 Å³ per atom, 3.54 g/cm³", "Neighbours: Cd has 4 S at 2.52 Å [CdS₄ tetrahedron]. Sc has 6 S at 2.58 Å [ScS₆ octahedron, angles 85 to 95°]. S has 1 Cd at 2.52 Å and 3 Sc at 2.58 Å. The shortest Sc–Sc distance is 3.80 Å.", "Formation energy: −1.657 eV per atom, from hcp Cd (space group P6_3/mmc), hcp Sc (space group P6_3/mmc) and orthorhombic S₈ (space group Fddd).", "Magnetism: no moments survive from a start with parallel spins.", "Band gap (rev-vdW-DF2): 0.88 eV, direct, at Γ."]}, "run_times": {"this_calculation": ["VASP, rev-vdW-DF2 single point, 2 runs (14 atoms): 69 s (16 k-points, spin-polarised, light settings) and 72 s (4×4×4 k-mesh) on 16 vCPUs.", "The learned potential PET-OMat, finite-difference Hessian to precondition DFT's relaxation (14 atoms): 18 s on 4 vCPUs (AMD EPYC).", "VASP, rev-vdW-DF2 relaxation (14 atoms, 3×3×3 k-mesh, 3 steps): 2.0 min on 16 vCPUs (AMD EPYC).", "VASP, rev-vdW-DF2 single point with band energies (14 atoms, 4×4×4 k-mesh, bands at 34 k-points): 2.3 min on 16 vCPUs (AMD EPYC).", "Together these used 1.8 vCPU-hours."]}}